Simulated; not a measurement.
{"formula": "C4H6MnO5", "space_group": "Pna2_1", "property": "electric field gradients and quadrupole couplings", "method": {"name": "r²SCAN+U+rVV10 (U = 1.7 eV on Mn)", "program": "dft", "known_error": "In our tests on 74 crystals, none a known magnet or with a U, 83 quadrupole couplings lay typically 10% from the measured ones, but small ones can be far off, and in four salts with nearly degenerate d orbitals Fe's Mössbauer splittings were mostly 1.6 to 3 times too large."}, "notes": ["The gradients are for atoms at rest. Vzz is the tensor's principal value of largest size. A coupling is the size of eQVzz/h, for the isotope's tabulated quadrupole moment Q (Stone, IAEA, INDC(NDS)-0833, 2021). A site's number counts its element's sites in the structure's order.", "The gradients are those of the magnetic state, whose order, uneven filling of the orbitals or slight distortion can give a site a gradient or an asymmetry that the structure's symmetry forbids. Where it makes a site's atoms differ, the largest is given. An NQR line leaves out the hyperfine field of that order, which would split it.", "Our tests had no ²H. Where water or a CH₃, NH₃ or NH₄ group turns, a measured coupling is an average, and can be far smaller.", "The remaining notes are on the crystal's structure and ground state.", "In our tests on oxides of divalent Mn or Ni, the gap in r²SCAN with a U was mostly too narrow, by up to 1.8 eV.", "r²SCAN+U+rVV10 can choose the wrong magnetic order, or give one to a crystal that really has none."], "caution": "Some of these results are doubtful; see the notes after them.", "structure": {"cell": {"a": 8.054, "b": 8.24, "c": 9.45}, "sites": [["Mn", "4a", 0.2172, 0.2177, 0], ["H", "4a", -0.0042, 0.3563, 0.2389], ["H", "4a", 0.0302, 0.7528, 0.9839], ["H", "4a", 0.0027, 0.0441, 0.1573], ["H", "4a", 0.1566, 0.1815, 0.405], ["H", "4a", 0.1606, 0.3404, 0.5316], ["H", "4a", 0.1818, -0.0011, 0.2177], ["C", "4a", 0.0345, 0.4484, 0.8824], ["C", "4a", 0.0668, 0.4128, 0.3239], ["C", "4a", 0.0902, 0.2876, 0.4443], ["C", "4a", 0.2375, 0.4595, 0.2661], ["O", "4a", 0.029, 0.6507, 0.4713], ["O", "4a", 0.1205, 0.032, 0.1329], ["O", "4a", 0.1794, 0.0715, 0.82], ["O", "4a", 0.1855, 0.4354, 0.8515], ["O", "4a", 0.2052, 0.8752, 0.6648]], "relaxed_in": "r²SCAN+U+rVV10 (U = 1.7 eV on Mn)", "starting_structure": "a measured one from the Crystallography Open Database"}, "values": {"sites": {"Mn": {"Vzz_1e21_V_per_m2": -3.18, "asymmetry": 0.37, "Vzz_axis": "at 14° to its shortest bond (to O)", "isotope": "55Mn", "quadrupole_coupling_size_MHz": 25.4, "highest_NQR_line_MHz": 7.42}, "H1": {"Vzz_1e21_V_per_m2": 2.68, "asymmetry": 0.04, "isotope": "2H", "quadrupole_coupling_size_MHz": 0.185, "highest_NQR_line_MHz": 0.141}, "H2": {"Vzz_1e21_V_per_m2": 2.78, "asymmetry": 0.03, "isotope": "2H", "quadrupole_coupling_size_MHz": 0.192, "highest_NQR_line_MHz": 0.146}, "H3": {"Vzz_1e21_V_per_m2": 3.41, "asymmetry": 0.12, "isotope": "2H", "quadrupole_coupling_size_MHz": 0.236, "highest_NQR_line_MHz": 0.184}, "H4": {"Vzz_1e21_V_per_m2": 2.76, "asymmetry": 0.03, "isotope": "2H", "quadrupole_coupling_size_MHz": 0.191, "highest_NQR_line_MHz": 0.145}, "H5": {"Vzz_1e21_V_per_m2": 2.76, "asymmetry": 0.04, "isotope": "2H", "quadrupole_coupling_size_MHz": 0.191, "highest_NQR_line_MHz": 0.145}, "H6": {"Vzz_1e21_V_per_m2": 3.41, "asymmetry": 0.12, "isotope": "2H", "quadrupole_coupling_size_MHz": 0.236, "highest_NQR_line_MHz": 0.184}, "C1": {"Vzz_1e21_V_per_m2": 4.04, "asymmetry": 0.48}, "C2": {"Vzz_1e21_V_per_m2": -0.99, "asymmetry": 0.31}, "C3": {"Vzz_1e21_V_per_m2": 1.82, "asymmetry": 0.07}, "C4": {"Vzz_1e21_V_per_m2": 3.83, "asymmetry": 0.34}, "O1": {"Vzz_1e21_V_per_m2": 10.3, "asymmetry": 0.92, "isotope": "17O", "quadrupole_coupling_size_MHz": 6.39, "highest_NQR_line_MHz": 1.71}, "O2": {"Vzz_1e21_V_per_m2": -13.1, "asymmetry": 0.77, "isotope": "17O", "quadrupole_coupling_size_MHz": 8.09, "highest_NQR_line_MHz": 2.22}, "O3": {"Vzz_1e21_V_per_m2": -12.6, "asymmetry": 0.58, "isotope": "17O", "quadrupole_coupling_size_MHz": 7.77, "highest_NQR_line_MHz": 2.2}, "O4": {"Vzz_1e21_V_per_m2": -11.5, "asymmetry": 0.62, "isotope": "17O", "quadrupole_coupling_size_MHz": 7.14, "highest_NQR_line_MHz": 2.01}, "O5": {"Vzz_1e21_V_per_m2": -11.5, "asymmetry": 0.88, "isotope": "17O", "quadrupole_coupling_size_MHz": 7.11, "highest_NQR_line_MHz": 1.92}}}, "ground_state": {"method": "r²SCAN+U+rVV10", "program": "dft", "energy_above_hull_meV_per_atom": 92, "magnetic_order": "antiferromagnetic"}, "notes_on_the_results": {"notes": ["By Löwdin's projections, Mn's d orbitals hold 5.20 electrons, and dxy + dx²−y² − (dxz + dyz)/2 − dz² is −0.02, with z along the axis of Vzz. These counts move charge from anions to cations, so they compare only between sites with like neighbours, and to about 0.03 electron. A positive imbalance makes Vzz more positive, but uneven p orbitals, which aren't counted, often outweigh it.", "Where the asymmetry is near 1, Vzz's sign and axis say little."]}, "run_times": {"this_property": ["r²SCAN+U+rVV10 single point with electric field gradients (64 atoms, 72 k-points, spin-polarised): 1.9 min on 16 vCPUs (AMD EPYC).", "r²SCAN+U+rVV10 single point (64 atoms, 72 k-points, spin-polarised): 2.7 min on 16 vCPUs (AMD EPYC).", "Together these used 73 vCPU-minutes."]}}